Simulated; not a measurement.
{"material": "amorphous SiO₂/largely crystalline HfO₂ with an oxide layer of Hg, at 10.9×10¹⁴ cations/cm²", "family": "thinner and thicker dipole layers between amorphous silica and largely crystalline hafnia", "design": {"dopant": "Hg", "codopant": null, "share": 50, "cations": 12}, "added_cations_1e14_per_cm2": {"Hg": 10.88}, "method": "Learned potentials made this structure. NEP89 quenched the two films, and PET-MAD relaxed them, and then, with every mass set to 25 u, melted the middle of the stack at 5000 K, held it at 3200 K for 4.5 ps, cooled it to 1400 K in 9 ps and then to 100 K, and relaxed it. r²SCAN at 500 eV (PAW, Γ point, dipole correction) then relaxed it for up to 12 steps, towards 0.12 eV/Å. Atoms tagged 0 stayed where the potentials put them, and those tagged 2 moved as one body. The undoped stacks' and crystalline oxides' values were calculated beforehand in the DFT code, with the same PAW files. A threshold shift is the vacuum step of a blank, which is the same stack with a layer of HfO₂, less this stack's. The blank's layer has as many cations as this one. What HSE06 adds to the blank is taken from a blank with eight. No cell was tested for whether bonds still join the silica to the hafnia.", "check_against_measurements": "At this dose the method failed its check. With La, Al and Y, mean shifts from the blank were 0.37 V off, where predicting no shift gives 0.29, though the three came out in the measured order. From the stack with no layer, which wasn't the check's zero, they were 0.20 V off. The measured values were interpolated or scaled from other doses, and the other elements and quantities are unchecked at this one. No measured shift was compared for Hg.", "limits": "There is no silicon channel, gate metal or fixed charge, and the layer was put at the interface by hand. The potentials have no explicit long-range electrostatics. PET-MAD's energies favour large dipoles more than r²SCAN's do, so it probably exaggerates differences between layers. The slab's free faces can set its gap. The melt's height is fixed by an assumed volume for each oxide, which the added thickness mostly repeats.", "note": "This is one small glass. Its step scatters from glass to glass by 0.6 to 1.2 V, depending on the layer, so only the mean of many is a prediction. A state's shares are as the DFT code divides it among the atoms, and another division would give other shares.", "zero_of_the_shifts": "The blank only adds HfO₂ to HfO₂, which should shift nothing, yet its vacuum step lies 0.41 ± 0.05 V from that of the stack with no layer, for an unknown cause. So the zero of these shifts is unsure by about that much, and those from the blank were mostly more negative than the measured ones.", "left_out_of_the_mean_because": "the gap was under 0.2 eV", "r2SCAN": {"vacuum_step_hafnia_less_silica_eV": -0.891, "slab_gap_eV": 0.021, "highest_filled_state_shares": {"O": 0.96, "Si": 0.0, "Hf": 0.04, "Hg": 0.0}, "lowest_empty_state_shares": {"O": 0.82, "Si": 0.01, "Hf": 0.02, "Hg": 0.15}, "threshold_shift_V": -0.577, "largest_force_left_eV_per_angstrom": 0.101, "dopants": {"Hg": {"effective_coordination_number": 2.61, "oxygen_bond_angstrom": 2.144, "share_of_its_oxygens_on_Si": 0.42, "share_of_its_oxygens_on_Hf": 0.62}}, "Si_O_Si_bridges": 42, "oxygens_on_one_Si": 12, "O_O_bonds": 0}, "structure_from_the_learned_potentials": {"cell_angstrom": [10.5, 10.5, 30.0], "elements": "O O Si O O O O O O O Si O O O Si Si O O Si Si O O Si Si O O Si O Si Si O Si Si Si Si Si O Si Si O Si O Si O O O O O Si O O O O O O Si O O O O O O O Si O O Si O O O O O O Hf Hf Hf O O O Hf O O O O O Hf O O O Hf Hf Hf O O O Hf O O O O O Hf O O O O O O O Hf O O O O Hf O Hf O O Hf Hf O O O Hf O O O O O Hf O Hf Hf Hf Hf O Hf O O O Hf O Hf Hg O O O O O Hg Hg Hg Hg O O Hg O O Hg Hg O O Hg Hg Hg Hg O", "tags": "101000101101001011110110100000111000111111111010111100001000001000010111221122212111221111121222212112122121221211111212211122222221111211122221111111111111111111111111", "positions_angstrom": [[8.522, 8.765, 9.91], [10.096, 2.97, 5.959], [1.016, 10.099, 11.183], [10.276, 7.886, 8.082], [8.275, 9.634, 7.438], [0.673, 5.413, 7.2], [6.329, 2.058, 12.056], [6.567, 9.819, 5.294], [1.251, 6.3, 9.662], [0.547, 1.082, 11.513], [7.968, 6.648, 6.308], [6.014, 5.867, 19.472], [10.433, 0.871, 7.503], [6.603, 4.826, 8.3], [7.469, 6.547, 19.397], [10.237, 1.318, 5.948], [2.73, 4.728, 14.681], [8.282, 4.96, 10.261], [7.265, 1.268, 10.928], [2.386, 5.538, 10.565], [8.426, 7.992, 5.452], [3.311, 1.842, 10.919], [5.692, 3.577, 12.222], [3.906, 7.888, 7.858], [3.701, 6.438, 10.779], [9.047, 0.356, 5.324], [1.273, 0.52, 8.334], [5.052, 3.951, 6.478], [8.095, 9.594, 5.826], [8.754, 8.41, 8.39], [5.766, 4.211, 10.722], [4.873, 7.516, 10.621], [3.075, 2.626, 9.552], [2.573, 0.771, 5.794], [4.541, 2.48, 6.929], [5.128, 10.182, 5.959], [5.029, 8.542, 11.843], [0.249, 2.488, 12.219], [8.757, 9.19, 11.445], [7.976, 8.169, 12.408], [6.716, 5.212, 9.878], [6.241, 6.727, 10.234], [2.651, 4.134, 13.169], [1.565, 2.914, 13.085], [2.004, 5.228, 12.123], [2.347, 10.496, 7.23], [4.143, 3.648, 12.734], [4.578, 6.407, 7.709], [9.165, 3.62, 9.932], [2.768, 4.196, 9.765], [4.461, 2.711, 18.3], [8.254, 2.316, 10.182], [7.896, 7.128, 7.877], [5.435, 1.147, 6.641], [3.135, 2.264, 6.133], [9.962, 4.317, 6.921], [6.426, 0.44, 9.864], [4.354, 2.448, 8.535], [2.32, 7.533, 7.619], [6.473, 6.124, 5.95], [8.878, 5.3, 6.198], [1.109, 0.936, 5.113], [4.305, 8.426, 9.344], [0.96, 6.769, 8.094], [9.624, 3.639, 8.368], [4.681, 8.892, 6.844], [5.628, 5.337, 7.101], [1.765, 1.976, 8.833], [3.78, 10.468, 5.035], [8.186, 0.17, 11.747], [10.391, 3.554, 11.014], [1.152, 9.978, 9.557], [5.774, 5.713, 22.955], [7.028, 2.211, 24.536], [0.091, 9.321, 20.783], [4.237, 2.202, 20.225], [8.497, 5.715, 23.141], [5.774, 2.212, 22.954], [5.736, 0.462, 24.911], [2.089, 6.875, 18.374], [5.735, 7.468, 24.91], [1.639, 0.124, 20.919], [9.51, 2.226, 13.221], [2.076, 5.914, 20.328], [0.482, 3.964, 24.902], [9.613, 7.463, 23.429], [3.638, 0.232, 15.474], [8.421, 5.427, 20.214], [3.522, 5.315, 18.346], [7.479, 10.051, 19.595], [10.259, 2.095, 17.197], [7.031, 9.21, 24.536], [6.632, 9.886, 17.898], [3.249, 2.214, 23.15], [5.777, 9.208, 22.953], [9.611, 3.963, 23.428], [0.482, 0.463, 24.903], [6.784, 1.591, 19.929], [8.498, 9.212, 23.142], [4.496, 3.988, 21.163], [0.07, 6.33, 18.766], [4.361, 7.466, 23.44], [1.904, 2.33, 17.014], [8.178, 7.462, 24.959], [2.923, 3.964, 24.962], [4.136, 7.6, 21.355], [5.735, 3.966, 24.911], [2.343, 2.618, 20.178], [8.176, 3.963, 24.955], [1.773, 9.212, 24.536], [10.142, 3.832, 21.289], [0.481, 7.463, 24.903], [6.588, 4.431, 13.256], [4.372, 0.406, 21.211], [4.225, 5.865, 20.313], [7.362, 8.085, 19.988], [2.434, 0.11, 17.02], [0.524, 5.707, 22.946], [10.122, 2.156, 19.094], [1.775, 5.711, 24.535], [7.03, 5.713, 24.536], [9.383, 9.768, 19.077], [1.526, 8.49, 19.655], [8.19, 1.666, 16.613], [9.612, 0.464, 23.43], [3.246, 9.216, 23.15], [2.922, 0.464, 24.965], [3.247, 5.715, 23.149], [0.521, 2.211, 22.948], [8.178, 0.462, 24.958], [4.362, 0.464, 23.441], [3.917, 7.791, 18.966], [0.117, 5.71, 20.733], [3.315, 9.336, 20.364], [9.758, 5.863, 16.931], [4.363, 3.966, 23.439], [0.446, 0.266, 16.638], [3.145, 3.952, 16.899], [9.901, 3.921, 16.626], [0.523, 9.209, 22.948], [8.494, 2.212, 23.142], [1.775, 2.213, 24.534], [2.921, 7.464, 24.964], [0.618, 1.997, 20.828], [8.78, 3.77, 14.233], [8.04, 6.537, 17.868], [3.46, 0.027, 18.705], [1.523, 5.632, 16.806], [8.306, 5.482, 15.274], [2.417, 9.68, 11.869], [7.28, 0.195, 15.337], [4.466, 0.126, 10.555], [2.966, 10.292, 13.68], [9.792, 8.866, 17.221], [4.893, 3.729, 16.009], [9.574, 0.509, 21.319], [6.315, 2.368, 17.353], [10.05, 7.479, 15.752], [10.356, 9.097, 11.71], [7.684, 3.428, 20.253], [6.053, 9.244, 13.582], [9.902, 7.486, 21.332], [2.19, 8.517, 16.933], [8.352, 6.879, 13.849], [5.589, 5.472, 14.934], [2.619, 6.991, 15.281], [5.247, 8.303, 17.251], [4.879, 7.498, 15.26]]}, "structure_after_r2SCAN": {"cell_angstrom": [10.5, 10.5, 30.0], "elements": "O O Si O O O O O O O Si O O O Si Si O O Si Si O O Si Si O O Si O Si Si O Si Si Si Si Si O Si Si O Si O Si O O O O O Si O O O O O O Si O O O O O O O Si O O Si O O O O O O Hf Hf Hf O O O Hf O O O O O Hf O O O Hf Hf Hf O O O Hf O O O O O Hf O O O O O O O Hf O O O O Hf O Hf O O Hf Hf O O O Hf O O O O O Hf O Hf Hf Hf Hf O Hf O O O Hf O Hf Hg O O O O O Hg Hg Hg Hg O O Hg O O Hg Hg O O Hg Hg Hg Hg O", "tags": "101000101101001011110110100000111000111111111010111100001000001000010111221122212111221111121222212112122121221211111212211122222221111211122221111111111111111111111111", "positions_angstrom": [[8.511, 8.776, 9.902], [10.096, 2.97, 5.959], [0.998, 10.07, 11.16], [10.276, 7.886, 8.082], [8.275, 9.634, 7.438], [0.673, 5.413, 7.2], [6.262, 2.014, 12.02], [6.567, 9.819, 5.294], [1.244, 6.299, 9.656], [0.593, 1.063, 11.53], [7.968, 6.648, 6.308], [5.874, 5.907, 19.305], [10.433, 0.871, 7.503], [6.603, 4.826, 8.3], [7.336, 6.573, 19.23], [10.237, 1.318, 5.948], [2.717, 4.777, 14.618], [8.271, 4.944, 10.274], [7.219, 1.257, 10.89], [2.366, 5.53, 10.551], [8.426, 7.992, 5.452], [3.375, 1.822, 10.912], [5.607, 3.512, 12.186], [3.906, 7.888, 7.858], [3.698, 6.402, 10.789], [9.047, 0.356, 5.324], [1.273, 0.52, 8.334], [5.052, 3.951, 6.478], [8.095, 9.594, 5.826], [8.754, 8.41, 8.39], [5.756, 4.2, 10.725], [4.862, 7.481, 10.606], [3.087, 2.611, 9.553], [2.573, 0.771, 5.794], [4.541, 2.48, 6.929], [5.128, 10.182, 5.959], [5.012, 8.521, 11.816], [0.216, 2.458, 12.212], [8.736, 9.203, 11.432], [7.939, 8.196, 12.384], [6.71, 5.195, 9.877], [6.238, 6.706, 10.239], [2.587, 4.145, 13.122], [1.51, 2.929, 13.09], [1.935, 5.248, 12.101], [2.347, 10.496, 7.23], [4.058, 3.638, 12.668], [4.578, 6.407, 7.709], [9.138, 3.601, 9.917], [2.757, 4.17, 9.793], [4.357, 2.754, 18.099], [8.191, 2.315, 10.142], [7.896, 7.128, 7.877], [5.435, 1.147, 6.641], [3.135, 2.264, 6.133], [9.962, 4.317, 6.921], [6.353, 0.432, 9.836], [4.354, 2.448, 8.535], [2.32, 7.533, 7.619], [6.473, 6.124, 5.95], [8.878, 5.3, 6.198], [1.109, 0.936, 5.113], [4.298, 8.409, 9.348], [0.96, 6.769, 8.094], [9.624, 3.639, 8.368], [4.681, 8.892, 6.844], [5.628, 5.337, 7.101], [1.768, 1.958, 8.866], [3.78, 10.468, 5.035], [8.161, 0.186, 11.701], [10.356, 3.507, 11.002], [1.114, 9.962, 9.538], [5.63, 5.714, 22.778], [6.885, 2.212, 24.359], [-0.051, 9.316, 20.593], [4.144, 2.183, 20.047], [8.353, 5.716, 22.964], [5.631, 2.212, 22.777], [5.593, 0.463, 24.734], [1.978, 6.876, 18.241], [5.591, 7.469, 24.733], [1.497, 0.116, 20.774], [9.479, 2.176, 13.206], [1.955, 5.941, 20.185], [0.338, 3.964, 24.726], [9.469, 7.464, 23.252], [3.581, 0.336, 15.38], [8.289, 5.437, 20.029], [3.407, 5.32, 18.224], [7.374, 10.065, 19.416], [10.153, 2.068, 17.059], [6.887, 9.211, 24.359], [6.469, 9.889, 17.753], [3.105, 2.215, 22.973], [5.633, 9.209, 22.776], [9.468, 3.964, 23.251], [0.339, 0.464, 24.726], [6.613, 1.61, 19.746], [8.355, 9.213, 22.965], [4.369, 3.968, 21.002], [-0.047, 6.355, 18.621], [4.217, 7.467, 23.264], [1.799, 2.341, 16.873], [8.034, 7.462, 24.782], [2.78, 3.964, 24.786], [4.001, 7.613, 21.2], [5.592, 3.966, 24.734], [2.247, 2.591, 19.994], [8.032, 3.964, 24.778], [1.63, 9.213, 24.359], [10.007, 3.829, 21.103], [0.338, 7.464, 24.726], [6.468, 4.288, 13.318], [4.245, 0.41, 21.065], [4.099, 5.861, 20.186], [7.243, 8.108, 19.837], [2.34, 0.156, 16.887], [0.381, 5.708, 22.77], [10.015, 2.101, 18.943], [1.631, 5.712, 24.358], [6.886, 5.714, 24.359], [9.257, 9.756, 18.859], [1.394, 8.513, 19.457], [8.074, 1.665, 16.518], [9.468, 0.465, 23.253], [3.103, 9.217, 22.973], [2.779, 0.465, 24.788], [3.103, 5.716, 22.972], [0.378, 2.212, 22.771], [8.034, 0.463, 24.781], [4.219, 0.465, 23.264], [3.785, 7.81, 18.824], [-0.011, 5.717, 20.572], [3.168, 9.352, 20.212], [9.637, 5.856, 16.817], [4.219, 3.967, 23.262], [0.358, 0.259, 16.464], [3.001, 3.994, 16.773], [9.754, 3.916, 16.585], [0.38, 9.209, 22.771], [8.351, 2.213, 22.965], [1.632, 2.214, 24.358], [2.777, 7.464, 24.786], [0.51, 1.995, 20.664], [8.739, 3.748, 14.165], [7.911, 6.577, 17.699], [3.342, 0.081, 18.584], [1.414, 5.584, 16.691], [8.207, 5.445, 15.17], [2.408, 9.617, 11.814], [7.174, 0.142, 15.328], [4.424, 0.041, 10.58], [2.933, 10.311, 13.608], [9.722, 8.853, 17.006], [4.812, 3.811, 15.89], [9.42, 0.496, 21.132], [6.204, 2.4, 17.2], [10.066, 7.41, 15.574], [10.332, 9.1, 11.718], [7.549, 3.449, 20.036], [5.972, 9.181, 13.596], [9.769, 7.49, 21.164], [2.143, 8.535, 16.742], [8.287, 6.864, 13.778], [5.451, 5.561, 14.679], [2.289, 7.038, 15.102], [5.1, 8.293, 17.111], [4.684, 7.445, 15.131]]}, "run_times": ["melt and quench of 2 cells with the learned potential PET-MAD, 64 runs (168 atoms): 2,185 to 7,542 s each on 4 vCPUs (AMD EPYC, Intel Xeon).", "r²SCAN relaxation, 117 runs (168 atoms): 182 to 1,627 s each on 16 vCPUs (AMD EPYC, Intel Xeon).", "HSE06 single point, 3 runs (168 atoms): 560 to 1,955 s each on 16 vCPUs (AMD EPYC, Intel Xeon)."]}